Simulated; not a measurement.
{"formula": "NiPdCu", "space_group": "I4mm", "property": "magnetic ground state among collinear orders", "method": {"name": "r²SCAN", "program": "dft", "known_error": "On metals of V to Ni other than oxides and halides in our tests, it told rightly whether a magnet has a net moment or is an antiferromagnet in 82 of 96, made strong magnets' net moments 14% too large on average, and gave moments to 13 of 22 that have no magnetic order. Its competing phases and elements may have used any of our builds. Put on one zero, their energies agreed within 0.13 meV per atom in nine of ten, but about one magnetic run in fifty ended in another state."}, "notes": ["The moments are spins alone, and a site's is that within a sphere whose radius is about 0.4 of its atom's shortest bond.", "Moments that are too large can reverse the polarisation's sign, as they do in iron.", "In our tests r²SCAN made most magnetic metals' net moments too large, a few by over half. A weak moment can be several times too large, and even a large one may not be real."], "caution": "Some of these results are doubtful; see the notes after them.", "structure": {"cell": {"a": 2.685, "c": 10.353}, "sites": [["Ni", "2a", 0, 0, 0], ["Pd", "2a", 0, 0, 0.3292], ["Cu", "2a", 0, 0, 0.6532]], "relaxed_in": "r²SCAN", "starting_structure": "a calculated one from the Alexandria database"}, "values": {"magnetic_order": "ferromagnetic", "kind_of_order_is_decided_in_this_method": false, "net_moment_μB_per_formula_unit": 0.92, "magnetisation_T": 0.29, "site_moments_μB": {"Ni": 0.8, "Pd": [0.2, 0.14], "Cu": [0.06, 0.01]}, "spin_polarisation_at_fermi_level_percent": -68, "list_of_orders": [{"order": "parallel spins", "energy_meV_per_magnetic_atom": 0}, {"order": "spins opposed in 1/4 of the Ni–Ni pairs at 2.68 Å and 1/4 at 5.52 Å", "energy_meV_per_magnetic_atom": 3.2}, {"order": "spins opposed in none of the Ni–Ni pairs at 2.68 Å and all at 5.52 Å", "energy_meV_per_magnetic_atom": 5.6}, {"order": "spins opposed in half of the Ni–Ni pairs at 2.68 Å and half at 5.52 Å", "energy_meV_per_magnetic_atom": 22}, {"order": "spins opposed in all of the Ni–Ni pairs at 2.68 Å and half at 5.52 Å (0.6 μB on Ni)", "energy_meV_per_magnetic_atom": 64}]}, "ground_state": {"method": "r²SCAN", "program": "dft", "energy_above_hull_meV_per_atom": 110}, "notes_on_the_results": {"notes": ["By their coarse meshes of k-points, the list's energies can be several meV off.", "The polarisation is averaged over about 0.1 eV, and is negative since it favours the minority spin.", "The magnetic order is undecided, since the lowest states are too close to rank with confidence. One of them has opposed spins and no net moment, and the values are for another.", "This is the lowest state found from eight collinear starts. The list's distances and energies, per Ni, are from rougher runs with fewer k-points, on the structure to which parallel spins first relaxed. With the two compared states relaxed and with the full k-points, the best other state lies 3.4 meV per Ni higher. The list leaves out further states, from +31 up.", "Parallel spins gain 8.1 meV per Ni by a distortion that changes the crystal's symmetry, to which an opposed order led, and the comparison allows for that.", "A distortion to a lower symmetry shifts atoms by up to 0.02 Å, which is averaged out in the structure that is given."]}}